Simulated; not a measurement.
{"formula": "K7Cu3O8", "space_group": "P-1", "property": "relaxed structure and formation energy", "method": {"name": "r²SCAN", "program": "dft", "known_error": "On oxides and halides in our tests, it missed measured formation enthalpies by 0.07 eV per atom and volumes by 1% on average. Its competing phases and elements may have used any of our builds. Put on one zero, their energies agreed within 0.13 meV per atom in nine of ten, but about one magnetic run in fifty ended in another state."}, "notes": ["A learned potential took the relaxation's first steps, and DFT finished it. No distortion of lower symmetry was looked for, except any that an order of spins or orbitals brings, so the crystal may be unstable against one.", "The hull is built from a list of measured and predicted phases of these elements, in the same method. Most of those were relaxed by a learned potential and then loosely by DFT, which in a few left the potential's cell as it was.", "In our tests the cohesive energies of 22 transition metals missed by 0.4 eV per atom on average, and a compound carries its elements' errors in proportion.", "A label such as K1 counts that element's sites, in the structure's order.", "The formation energy is relative to bcc K, fcc Cu and O₂ molecules.", "Our list of phases has no other structure of this formula, so none was compared.", "In our tests on oxides and fluorides of Cu or Ag that is beyond divalent, the gap in r²SCAN was typically 45 to 65% narrower than HSE06's, which may itself be too wide."], "values": {"formation_energy_eV_per_atom": -1.216, "energy_above_hull_meV_per_atom": 3, "cohesive_energy_eV_per_atom": 3.46, "band_gap_eV": 1.36, "gap_is_direct": false, "least_direct_gap_eV": 1.39, "density_g_per_cm3": 3.13, "volume_Å3_per_atom": 17.48, "magnetic_order": "none", "dimensions_of_bonding": 3, "is_polar": false, "nearest_neighbours_Å": {"Cu–O": 1.81, "K–O": 2.48}, "neighbours": {"K1": "4 O (2 at 2.48 and 2 at 2.54 Å) [KO₄, flat, with angles of 65, 115 and 180°]", "K2": "6 O at 2.62 to 3.17 Å, 1 K at 3.07 Å and 1 Cu at 3.17 Å", "K3": "5 O at 2.60 to 2.82 Å", "K4": "5 O at 2.60 to 2.86 Å [distorted KO₅ square pyramid]", "Cu1": "4 O (2 at 1.81 and 2 at 1.84 Å) [CuO₄ square, angles 83 to 97°]", "Cu2": "4 O at 1.81 to 1.90 Å [CuO₄ square, angles 79 to 94°]", "O1": "2 Cu at 1.81 and 1.89 Å (98° apart) and 4 K at 2.48 to 3.08 Å", "O2": "2 Cu at 1.84 and 1.90 Å (97° apart) and 4 K (3 at 2.60 to 2.82 and 1 at 3.17 Å)", "O3 and O4": "1 Cu at 1.81 to 1.82 Å and 5 K at 2.54 to 2.86 Å"}, "shortest_distances_of_other_pairs_Å": {"Cu–Cu": 2.8, "K–Cu": 3.13}, "lowest_mixture_of_other_formulas": [{"formula": "K3CuO3", "space_group": "P-1", "share_of_atoms": 0.583, "formation_energy_eV_per_atom": -1.232, "structure_is_by_analogy": true}, {"formula": "K4Cu3O6", "space_group": "C2/m", "share_of_atoms": 0.361, "formation_energy_eV_per_atom": -1.205, "structure_is_by_analogy": true}, {"formula": "K2O2", "space_group": "Cmce", "share_of_atoms": 0.056, "formation_energy_eV_per_atom": -1.18, "structure_is_from": "the Materials Project"}], "energy_above_that_mixture_meV_per_atom": 3}, "structure": {"cell": {"a": 6.026, "b": 6.721, "c": 8.496, "alpha": 70.73, "beta": 75.71, "gamma": 86.37}, "sites": [["K", "1a", 0, 0, 0], ["K", "2i", 0.2651, 0.4033, 0.1103], ["K", "2i", 0.2573, 0.3644, 0.54], ["K", "2i", 0.3893, 0.8459, 0.2159], ["Cu", "1b", 0, 0, 0.5], ["Cu", "2i", 0.2511, 0.7566, 0.7298], ["O", "2i", 0.0524, 0.9891, 0.704], ["O", "2i", 0.1311, 0.7394, 0.5482], ["O", "2i", 0.3534, 0.8071, 0.8975], ["O", "2i", 0.4033, 0.5119, 0.752]], "relaxed_in": "r²SCAN", "before_relaxation": {"source": "a calculated one from the Open Quantum Materials Database", "space_group": "P-1", "cell": {"a": 5.928, "b": 6.673, "c": 8.505, "alpha": 70.01, "beta": 73.74, "gamma": 87.08}, "sites": [["K", "1a", 0, 0, 0], ["K", "2i", 0.2572, 0.4051, 0.116], ["K", "2i", 0.262, 0.3613, 0.5403], ["K", "2i", 0.3857, 0.8445, 0.213], ["Cu", "1b", 0, 0, 0.5], ["Cu", "2i", 0.2512, 0.7541, 0.7301], ["O", "2i", 0.051, 0.9875, 0.7048], ["O", "2i", 0.1301, 0.7352, 0.5502], ["O", "2i", 0.3571, 0.8073, 0.8942], ["O", "2i", 0.3928, 0.5016, 0.7598]]}}, "notes_on_the_results": {"notes": ["Through its 4 O, Cu1 shares edges with 2 Cu. Through its 4 O, Cu2 shares an edge with 1 Cu. That count leaves out K.", "The relaxed crystal is itself among the listed phases, one from OQMD.", "No moments survive from a start with parallel spins.", "The band gap is indirect, from the zone-boundary point k = (0.5, 0, 0) to Γ. The least direct gap lies at the zone-boundary point k = (0.5, 0, 0). Here k is in the reciprocal axes of the conventional cell."]}, "run_times": {"relaxation_and_ground_state": ["The learned potential PET-MAD, first guess at the structure, which DFT may not use (18 atoms): 14 s on 4 vCPUs (Intel Xeon).", "r²SCAN single point, 2 runs (18 atoms): 9 s (36 k-points, spin-polarised) and 14 s (120 k-points) on 16 vCPUs (Intel Xeon).", "r²SCAN relaxation (18 atoms, 36 k-points, 5 steps): 12 s on 16 vCPUs (Intel Xeon).", "r²SCAN single point with band energies, 2 runs (18 atoms, 36 k-points): 5 s (bands at 22 k-points) and 25 s (bands at 140 k-points) on 16 vCPUs.", "Together these used 18 vCPU-minutes."]}}